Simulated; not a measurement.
{"formula": "ZrNi8", "space_group": "I4/mmm", "property": "relaxed structure and formation energy", "method": {"name": "r²SCAN", "program": "dft", "known_error": "On magnetic metals in our tests, it missed measured formation enthalpies by 0.08 eV per atom and volumes by 2% on average. Its competing phases and elements may have used any of our builds. Put on one zero, their energies agreed within 0.13 meV per atom in nine of ten, but about one magnetic run in fifty ended in another state."}, "notes": ["A learned potential took the relaxation's first steps, and DFT finished it. No distortion of lower symmetry was looked for, except any that an order of spins or orbitals brings, so the crystal may be unstable against one.", "The hull is built from a list of measured and predicted phases of these elements, in the same method. Most of those were relaxed by a learned potential and then loosely by DFT, which in a few left the potential's cell as it was.", "In our tests the cohesive energies of 22 transition metals missed by 0.4 eV per atom on average, and a compound carries its elements' errors in proportion.", "The states at the Fermi level are averaged over about 0.1 eV.", "A label such as Ni1 counts that element's sites, in the structure's order.", "The formation energy is relative to ω-Zr (lower in r²SCAN than its usual form) and ferromagnetic fcc Ni.", "Our list of phases has no other structure of this formula, so none was compared.", "r²SCAN can give a metal moments that are too large, or that the real one lacks, and can choose the wrong order."], "structure": {"cell": {"a": 7.61, "c": 3.594}, "sites": [["Zr", "2a", 0, 0, 0], ["Ni", "8h", 0.3255, 0.3255, 0], ["Ni", "8i", 0.3404, 0, 0]], "relaxed_in": "r²SCAN", "before_relaxation": {"source": "a calculated one from the Alexandria database", "space_group": "I4/mmm", "cell": {"a": 7.698, "c": 3.626}, "sites": [["Zr", "2a", 0, 0, 0], ["Ni", "8h", 0.3254, 0.3254, 0], ["Ni", "8i", 0.3402, 0, 0]]}}, "values": {"formation_energy_eV_per_atom": -0.124, "energy_above_hull_meV_per_atom": 77, "cohesive_energy_eV_per_atom": 4.89, "band_gap_eV": 0.0, "states_at_fermi_level_per_eV_per_atom": 0.96, "unenhanced_sommerfeld_coefficient_mJ_per_K2_per_mol_of_atoms": 2.26, "density_g_per_cm3": 8.95, "volume_Å3_per_atom": 11.56, "magnetic_order": "ferromagnetic", "kind_of_order_is_decided_in_this_method": true, "net_moment_μB_per_formula_unit": 3.36, "dimensions_of_bonding": 3, "is_polar": false, "nearest_neighbours_Å": {"Ni–Ni": 2.42, "Zr–Ni": 2.59}, "neighbours": {"Zr": "12 Ni (4 at 2.59 and 8 at 2.60 Å) [cuboctahedron]", "Ni1": "10 Ni at 2.42 to 2.66 Å and 2 Zr at 2.60 Å [cuboctahedron]", "Ni2": "11 Ni at 2.43 to 2.57 Å and 1 Zr at 2.59 Å [cuboctahedron]"}, "shortest_distances_of_other_pairs_Å": {"Zr–Zr": 3.59}, "lowest_mixture_of_other_formulas": [{"formula": "ZrNi5", "space_group": "F-43m", "share_of_atoms": 0.667, "formation_energy_eV_per_atom": -0.302, "structure_is_from": "the Materials Project"}, {"formula": "Ni", "share_of_atoms": 0.333}], "energy_above_that_mixture_meV_per_atom": 77}, "notes_on_the_results": {"notes": ["The relaxed crystal is itself among the listed phases, one built by analogy with a form of ZrPt₈."]}, "run_times": {"relaxation_and_ground_state": ["The learned potential PET-OMat, first guess at the structure, which DFT may not use (9 atoms): 13 s on 4 vCPUs (AMD EPYC).", "r²SCAN single point, 7 runs: from 8 s (9 atoms, 320 k-points, light settings) to 32 s (9 atoms, 320 k-points, spin-polarised, light settings) on 4 vCPUs (Intel Xeon), summing to 2.3 min.", "r²SCAN single point, 4 runs (spin-polarised): from 16 s (9 atoms, 1,029 k-points) to 51 s (18 atoms, 648 k-points) on 16 vCPUs (Intel Xeon), summing to 2.1 min.", "r²SCAN relaxation, 2 runs (spin-polarised, 5 steps): 11 s (9 atoms, 375 k-points) and 50 s (18 atoms, 192 k-points) on 16 vCPUs (Intel Xeon).", "r²SCAN single point, 4 runs (9 atoms, 320 k-points, spin-polarised, light settings): 2.2 to 5.0 min each on 4 vCPUs (Intel Xeon), summing to 14 min.", "r²SCAN single point (18 atoms, 160 k-points, spin-polarised, light settings): 33 s on 16 vCPUs (Intel Xeon).", "r²SCAN single point with band energies (9 atoms, 1,296 k-points, bands at 229 k-points, spin-polarised): 34 s on 16 vCPUs (Intel Xeon).", "Together these used 2.3 vCPU-hours."]}}